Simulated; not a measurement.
{"formula": "GaCl2", "space_group": "Pnna", "property": "band gap", "method": {"name": "HSE06, without phonons or spin–orbit coupling, but for the values that name the coupling", "program": "dft", "known_error": "In our tests on ten ionic halides to which it gave 4 to 6 eV, HSE06 was 1.1 to 2.6 eV narrower than the measured band gap."}, "notes": ["Coordinates of k are in the reciprocal axes of the conventional cell.", "The remaining notes are on the crystal's structure and ground state.", "A real form can lie above another if it is made at high pressure or temperature. DFT can also misrank two forms, as r²SCAN puts rutile above anatase, and hcp Co above bcc."], "caution": "The crystal's structure or ground state is in some doubt; see the notes after the results.", "structure": {"cell": {"a": 7.139, "b": 9.377, "c": 9.414}, "sites": [["Ga", "4c", 0.25, 0, 0.1818], ["Ga", "4d", 0.6697, 0.25, 0.25], ["Cl", "8e", 0.0066, 0.046, 0.3155], ["Cl", "8e", 0.1643, 0.6814, 0.4489]], "relaxed_in": "r²SCAN+rVV10", "starting_structure": "a measured one from the Crystallography Open Database"}, "values": {"band_gap_eV": 4.55, "gap_type": "direct", "valence_top_at": "Γ", "conduction_bottom_at": "Γ", "least_direct_gap_eV": 4.55, "band_gap_with_spin_orbit_eV": 4.54}, "ground_state": {"method": "r²SCAN+rVV10", "program": "dft", "energy_above_hull_meV_per_atom": 30, "band_gap_eV": 3.86, "magnetic_order": "none"}, "notes_on_the_results": {"notes": ["The valence bands are as high at a point near k = (0, 0.22, 0), to within 0.01 eV.", "The gap with spin–orbit coupling is HSE06's, less the 0.01 eV that the coupling takes from the gap in r²SCAN on this structure.", "The remaining notes are on the crystal's structure and ground state.", "Its volume ends 6% smaller than in the measured structure from which it began, which is beyond the usual error.", "The crystal lies 30 meV per atom above another structure of this formula, one built by analogy with a form of GaBrCl, in space group C2/m."]}, "run_times": {"this_property": ["HSE06 single point with band energies (24 atoms, 12 k-points, bands at 8 k-points): 61 s on 16 vCPUs (AMD EPYC).", "r²SCAN single point (24 atoms, 16 k-points): 21 s on 4 vCPUs (AMD EPYC).", "r²SCAN single point (24 atoms, 72 k-points): 11 s on 16 vCPUs (AMD EPYC).", "r²SCAN single point with band energies (24 atoms, 16 k-points, bands at 43 k-points): 16 s on 16 vCPUs (AMD EPYC).", "r²SCAN single point with band energies (24 atoms, 16 k-points, bands at 11 k-points): 21 s on 4 vCPUs (AMD EPYC).", "r²SCAN+SOC single point with band energies (24 atoms, 16 k-points, with a search for the band edges over many further k-points): 22 s on 16 vCPUs (AMD EPYC).", "Together these used 32 vCPU-minutes.", "Of these, the runs added for a study of the band edges with spin–orbit coupling (methods run: r²SCAN, r²SCAN+SOC) used 16 vCPU-minutes.", "A calculation may also rest on runs that weren't added for it."]}}